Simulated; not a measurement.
{"formula": "Y3MgRhIr2Zn2", "space_group": "Amm2", "property": "plasma frequency and Fermi velocity", "method": {"name": "r²SCAN", "program": "The DFT code and BoltzTraP2 26.3.1", "known_error": "In our tests on 28 metals, its plasma frequencies missed the measured ones by 13% in the median and were mostly too high, most of all in the magnets Fe and FeSn, at 1.7 and 2.6 times the measured."}, "notes": ["BoltzTraP2 interpolated the bands from 520 irreducible k-points. The sums over the Fermi surface are at 300 K, without spin–orbit coupling. The plasma frequency is Drude's, unscreened. All electrons are taken to have one mean free path λ, which isn't calculated. Correlations that make electrons heavier are left out."], "structure": {"cell": {"a": 3.953, "b": 12.367, "c": 7.115}, "sites": [["Y", "2a", 0, 0, 0], ["Y", "4d", 0, 0.21, 0.3955], ["Mg", "2b", 0.5, 0, 0.3623], ["Rh", "2a", 0, 0, 0.6113], ["Ir", "4e", 0.5, 0.1666, 0.1007], ["Zn", "4e", 0.5, 0.1238, 0.7194]], "relaxed_in": "r²SCAN", "starting_structure": "a calculated one from the Open Quantum Materials Database"}, "values": {"plasma_frequency_eV": 3.66, "rms_fermi_velocity_1e5_m_per_s": 4.54, "resistivity_times_mean_free_path_1e-16_ohm_m2": 18.3, "lowest_plasma_frequency_eV": 3.35, "highest_plasma_frequency_eV": 3.95, "resistivity_times_mean_free_path_along_best_axis_1e-16_ohm_m2": 14.4, "resistivity_times_mean_free_path_along_worst_axis_1e-16_ohm_m2": 22.9}, "ground_state": {"method": "r²SCAN", "program": "dft", "energy_above_hull_meV_per_atom": 7, "magnetic_order": "none"}, "notes_on_the_results": {"notes": ["The plasma frequency is 3.95 eV along a, 3.65 along c and 3.35 along b, with a root mean square of 3.66. On their own k-mesh, these sums have 0.48 states per eV and atom at the Fermi level.", "The resistivity times λ is 14.4 × 10⁻¹⁶ Ω m² along a, 19.6 along c and 22.9 along b, with a harmonic mean of 18.3."]}, "run_times": {"this_property": ["r²SCAN single point with band energies (9 atoms, 240 k-points, bands at 80 k-points): 29 s on 4 vCPUs (AMD EPYC).", "r²SCAN single point with band energies, 4 runs (9 atoms, 240 k-points): from 14 s (bands at 210 k-points) to 23 s (bands at 320 k-points) on 16 vCPUs (AMD EPYC), summing to 78 s.", "BoltzTraP2, band interpolation and Boltzmann transport, 3 runs (9 atoms): from 3 s (6 bands, 80 irreducible k-points) to 6 s (7 bands, 520 irreducible k-points) on 4 vCPUs (AMD EPYC), summing to 13 s.", "Together these used 24 vCPU-minutes."]}}